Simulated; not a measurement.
{"fragment": "Ru(PF3)", "formula": "RuPF3", "covered_by": "P*, 6 in the cell, or 6.2 a nm²", "face": "CsCl-type RuSi(110)", "about": "Part of a network of reactions for the thermal atomic layer deposition of RuSi on itself. The slab was cut from the crystal at rev-vdW-DF2's lattice (a = 2.931 Å), and is 6.3 Å thick, with its lowest 50% of atoms held and Ru and Si outermost. In rev-vdW-DF2 it had the lowest surface energy of 8 endings of 5 low-index faces that aren't polar, each in its smallest cell, at chemical potentials midway between those of the film's equilibria with its two neighbouring solids. In rev-vdW-DF2's tests of this slab with Cl, CO and an adatom, a finer k-mesh than the energies' moved an energy of adsorption by up to 0.03 eV (1.5%), a wider cell (where the site was the same) by 0.02 eV (1.1%), and more held layers by 0.04 eV (2.2%), where the percentages are of those energies' mean size. The film is taken to be this form of the crystal, though it may grow in another, or be amorphous.", "method": "Plane-wave PAW DFT in our DFT code. rev-vdW-DF2 made the structures and vibrations, from starts that learned potentials proposed, and r²SCAN+rVV10, optB88-vdW and RPBE are single points on those structures. optB88-vdW is close kin to rev-vdW-DF2, so their agreement shows little. RPBE has no dispersion, so it binds large fragments too weakly, to the slab and to each other. A star marks what is adsorbed. Energies are electronic, with no zero-point energy unless they say so. PET-MAD ran with D3 dispersion. The slab is Ru32Si32, with its lowest 32 atoms held, in a cell of 0.97 nm² by 25 Å, with a dipole correction. Its k-mesh is 2×2 shifted for structures and 3×3 for energies, which are extrapolated from a Gaussian smearing of 0.2 eV. Each energy had a search for lower electronic states. rev-vdW-DF2's also tested for a magnet, and the other methods have spin only where it found one. In a bond or a structure the slab's atoms are marked (s) and the layer's (l), and z is from the slab's highest atom under the layer alone. Atoms count as bonded within 1.22 times the sum of their covalent radii plus 0.1 Å, and hollows of different stacking aren't told apart. Wavenumbers are with the slab held still, so by the reduced mass the stretch of a bond to one of its atoms is too low, by up to about half where that atom is much the lighter. The layer is held still too, so the stretch of a heavy atom's bond to one of its light atoms can be several times too low. The layer serves as the surface. Its atoms stay near their places in the lowest arrangement found in which all touch the slab, and none of the slab's moves by over about 1.8 Å. Each energy is taken against that layer alone. Whatever the equation names is added to the whole layer. Whether such a layer would form, or last at a process's temperature, isn't tested here.", "the_layer_alone_in_rev-vdW-DF2": {"copies_by_their_bonds": {"P to 2 Ru and 1 Si": 6}, "contacts_of_bonding_length_between_copies": {"P–P": 3}}, "known_errors": ["Against 9 binding energies of H, O and small molecules on Ru, Rh and Ir, derived from measurements, the mean absolute error was 0.33 eV (29% of the mean size) in rev-vdW-DF2, 0.49 (43%) in r²SCAN+rVV10, 0.33 (29%) in optB88-vdW and 0.29 (25%) in RPBE. In rev-vdW-DF2, all of them were too strong. RPBE's error is mostly that of NH₃ and two alkanes, which it binds too weakly or not at all. In rev-vdW-DF2, 7 differences between them of over 0.2 eV (0.61 on average) were 25% off, and 100% had the right sign. So rev-vdW-DF2 missed our pass mark (0.2 eV and 25%, with differences under 50% off and 85% right in sign). Trends between faces are barely tested. No measured case had a halogen, a precursor or a large ligand, or was on Mo or a compound.", "In all 26 whole reactions that were checked against tabulated enthalpies (of metal halides, carbonyls and RuO₄), all four methods put the way from the gaseous precursor to the film too far uphill, by a mean 1.6 to 1.9 eV a molecule (47% to 57% of the mean size). Their spread doesn't show this error, and how it's shared among the steps is unknown.", "That check is of clean faces. Among spectators only two values were checked, water's binding among O on Ru and CO's barrier to burning among O on Rh (with 0.44 of a layer, against the measured 0.5), and the mean absolute error was 0.18 eV (20% of the mean size) in rev-vdW-DF2, 0.33 (37%) in r²SCAN+rVV10, 0.18 (21%) in optB88-vdW and 0.27 (30%) in RPBE. These are too few for a pass.", "A lower arrangement may exist. A fragment that is no step's reactant has seldom had such a start.", "Of 161 random states and tops on covered faces, a search twice as long from another seed found one lower by over 0.1 eV for 29 (18%), by 1.12 eV at most, and only a higher one for 25. It found one for 1 of the 2 that had none.", "In 14 random cases with no spin in the narrower cells, VASP's r²SCAN+rVV10 gave the saddles' heights over their two ends within 0.008 eV of this program's on average (1.0% of their mean size), and 0.04 eV at worst."], "search": "The learned potential PET-MAD relaxed 112 starts, and then 96 changes to the lowest. Another learned potential relaxed the lowest again, with more starts. DFT relaxed 5 of the proposed structures.", "reaction": "Ru(solid) + 3 HF(g) + PH3(g) → Ru(PF3)* + 3 H2(g)", "its_energy_eV": {"covered": {"rev-vdW-DF2": -2.3, "r²SCAN+rVV10": -2.57, "optB88-vdW": -2.45, "RPBE": -1.39, "range": "1.18 eV, 54% of their mean size (0.27 eV without RPBE)", "signs": "agree"}, "clean": {"rev-vdW-DF2": -1.21, "r²SCAN+rVV10": -1.57, "optB88-vdW": -1.44, "RPBE": -0.54}}, "rise_from_the_clean_face_eV": {"rev-vdW-DF2": -1.09, "r²SCAN+rVV10": -1.01, "optB88-vdW": -1.01, "RPBE": -0.85, "range": "0.24 eV, 24% of their mean size (0.08 eV without RPBE)", "signs": "agree"}, "in_rev-vdW-DF2": {"bonded": "Ru to 2 P and 2 Ru and 2 Si", "bonded_on_the_clean_face": "Ru to 2 Ru and 2 Si", "bonds_to_the_slab_Å": {"Ru1–P(l)": [2.24, 2.31], "Ru1–Si(s)": [2.37, 2.42], "Ru1–Ru(s)": [2.9, 2.91]}, "own_bonds_Å": {"Ru1–P3": 2.28, "F2–P3": 1.58, "P3–F4": 1.58, "P3–F5": 1.58}, "bader_charge_e": -0.35, "bader_charges_e": {"Ru1": -0.3, "F2": -0.79, "P3": 2.34, "F4": -0.8, "F5": -0.8}, "work_function_eV": {"the_layer_alone": 5.25, "with_it": 5.36}, "wavenumbers_cm-1": "33 44 49 125 149 156 200 219 257 334 349 472 796 815 824", "structure_Å": "Ru1 0.00 0.00 1.87; F2 -0.86 0.14 5.04; P3 -1.28 -0.53 3.68; F4 -1.41 -2.01 4.22; F5 -2.81 -0.14 3.70; Si(s) -0.96 -1.30 0.13; Si(s) 0.84 1.19 -0.06; Ru(s) -1.78 1.21 -0.08; Ru(s) 1.74 -1.39 -0.02; P(l) 2.22 0.29 1.78; P(l) -0.81 2.16 1.92"}, "run_times": ["a search for a fragment's layers with the learned potential PET-MAD (84 atoms): 1,433 s on 16 vCPUs (AMD EPYC).", "anneals by molecular dynamics, and relaxations with a learned potential, and not DFT (70 atoms): 105 s on one shared H100.", "relaxations with a learned potential, and not DFT, 2 runs (70 to 75 atoms): 1 to 18 s each on one shared H100.", "rev-vdW-DF2 relaxation of a slab in our DFT code, 10 runs (70 to 75 atoms): 43 to 257 s each on 16 vCPUs (AMD EPYC, Intel Xeon).", "rev-vdW-DF2 single point on a slab in our DFT code, with a search for lower electronic states, 4 runs (70 to 75 atoms): 13 to 330 s each on 16 vCPUs (AMD EPYC, Intel Xeon).", "a search for a fragment's poses with the learned potential PET-MAD (75 atoms): 876 s on 16 vCPUs (Intel Xeon).", "r²SCAN+rVV10 single point on a slab in our DFT code, with a search for lower electronic states, 2 runs (70 to 75 atoms): 259 to 272 s each on 16 vCPUs (Intel Xeon).", "optB88-vdW single point on a slab in our DFT code, with a search for lower electronic states, 2 runs (70 to 75 atoms): 33 to 74 s each on 16 vCPUs (Intel Xeon).", "RPBE single point on a slab in our DFT code, with a search for lower electronic states, 2 runs (70 to 75 atoms): 27 to 57 s each on 16 vCPUs (AMD EPYC, Intel Xeon).", "rev-vdW-DF2 force constants of an adsorbate by finite differences in our DFT code (75 atoms): 353 s on 16 vCPUs (AMD EPYC)."]}